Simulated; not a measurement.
{"formula": "InVO4", "space_group": "Cmcm", "property": "point defect", "of": {"defect": "interstitial V"}, "method": {"name": "HSE06 supercell at one k-point, with the atoms held where r²SCAN left them after a search in PBEsol, and corrected for its size", "program": "VASP 6.6.1, with our DFT code for the band gap and the permittivities, and pydefect 0.10.1 for the correction", "known_error": "This sort of defect wasn't checked systematically, but donors' levels deeper than 0.1 eV were 0.3 eV from measured ones on average, and anion vacancies' 0.5 eV."}, "notes": ["Charges from +5 to −1 were calculated, in a supercell of 72 atoms whose images lie 9.6 Å apart. There, at one mean-value k-point, away from Γ, VASP relaxed 40 defect structures with PBEsol, and then, with r²SCAN, the best at each charge that the defect held. A relaxation stops, often at its first step in the second functional, once it is predicted to gain under 4 meV more in the first or 8 meV in the second, and that gain is counted. One that runs out of steps may have up to 50 meV left. The size correction (after Kumagai and Oba) uses a static permittivity of 7.9 to 10.8 by axis.", "VASP then ran HSE06 on six of the defect's structures and on the perfect cell, with the atoms held. Those are the states that were stable in r²SCAN or might become so, and the hybrid hasn't tested any other charge. The valence-band top is the perfect cell's highest level, moved by r²SCAN's step from its k-point to the true top, and the gap of 4.7 eV is HSE06's by our DFT code.", "Only its likeliest places were calculated, so a lower one may have been missed. Only the nearest neighbours are listed, so longer bonds may be left out.", "In such a compound of V, HSE06's gap may be too wide as well as too narrow, and the levels' depths err with it.", "The remaining notes are on the crystal's structure and ground state.", "In our tests on thirteen oxides of pentavalent V, the gap in r²SCAN was from 13% narrower than the measured one to 30% wider, and more often wider."], "caution": "Some of these results are doubtful; see the notes after them.", "values": {"host_band_gap_eV": 4.71, "stable_charges": null, "transition_levels": [{"charges": "+5/+4", "above_valence_band_eV": null, "below_conduction_band_eV": null}, {"charges": "+4/+2", "above_valence_band_eV": null, "below_conduction_band_eV": null}, {"charges": "+2/+1", "above_valence_band_eV": null, "below_conduction_band_eV": null}, {"charges": "+1/-1", "above_valence_band_eV": null, "below_conduction_band_eV": null}]}, "structure": {"cell": {"a": 5.745, "b": 8.523, "c": 6.645}, "sites": [["In", "4a", 0, 0, 0], ["V", "4c", 0, 0.3599, 0.25], ["O", "8f", 0, 0.248, 0.0458], ["O", "8g", 0.2431, 0.9752, 0.25]], "relaxed_in": "r²SCAN", "starting_structure": "a measured one from the Crystallography Open Database"}, "ground_state": {"method": "r²SCAN", "program": "our DFT code", "energy_above_hull_meV_per_atom": 0, "magnetic_order": "none"}, "notes_on_the_results": {"notes": ["As the Fermi level rises through the gap, the defect's charge seems to go from +5 to +4, then +2, then +1, then −1. (+5/+4) isn't settled, and came out 0.65 eV above the valence-band top and 4.06 eV below the conduction-band bottom. (+4/+2) isn't settled, and came out 1.69 eV above the valence-band top and 3.02 eV below the conduction-band bottom. It takes more than one electron at once (negative U), and there the charge +3 lies 0.23 eV higher. (+2/+1) isn't settled, and came out 2.34 eV above the valence-band top and 2.37 eV below the conduction-band bottom. (+1/−1) isn't settled: at a charge of 0, a further electron may well be held like the one before it, but this method can't show by how much. Whatever that state's energy, the charges +1 and −1 cross 4.32 eV above the valence-band top and 0.39 eV below the conduction-band bottom, so the donor level is at least that deep. The charge of −1 may not be stable at all, since the state at a charge of 0 may lie lower.", "Counting from the valence-band top, the study from r²SCAN's energies, in the same gap, has (+5/+4) at 0.93 eV; (+4/+2) at 2.12 eV; (+2/+1) at 2.56 eV; (+1/−1) unsettled at 4.42 eV. Not all of that study's levels are settled.", "At a charge of +2, with one unpaired electron and 92% of the atoms' spin on two V, it has 3 O at 1.75 to 1.86 Å, and one V atom has moved 1.5 Å away from it. At a charge of +4, with one unpaired electron and 78% of the atoms' spin on one V, it has 5 O at 1.69 to 2.02 Å, and one V atom has moved 1.7 Å away from it. At a charge of +1, with four unpaired electrons and 91% of the atoms' spin on two V, it has 6 O at 1.86 to 2.20 Å, and one V atom has moved 1.8 Å away from it. At a charge of +5, it has 5 O at 1.67 to 1.91 Å, and one V atom has moved 1.6 Å away from it. At a charge of −1, with two unpaired electrons and 45% of the atoms' spin on one V, it has 6 O at 2.05 to 2.11 Å and 1 V at 2.48 Å.", "At a charge of +2, HSE06 leaves a force of 2.7 eV/Å, net of any in the perfect cell, on an atom, so that state might gain up to some tenths of an eV by relaxing.", "Where V has a partly filled d or f shell, its levels are less sure, since its structures and spins are r²SCAN's, and a hybrid too can misplace such a shell. At a charge of −1 the host's own atoms have taken moments in the hybrid, which the runs without spin lack. That can make it far too stable, so these levels and energies can't be trusted. At a charge of +5 the correction for the cell's size is 4.7 eV. It takes the charge as a point, and hasn't been tested here at so high a charge, so what rests on that state is less sure than usual."]}, "run_times": {"this_property": ["Our DFT code, r²SCAN single point (12 atoms, 60 k-points): 9 s on 4 vCPUs (Intel Xeon Platinum 8375C).", "Our DFT code, HSE06 single point with band energies (12 atoms, 45 k-points, bands at 1 k-point): 47 s on 16 vCPUs (Intel Xeon).", "Our DFT code, r²SCAN single point with band energies (12 atoms, 180 k-points, bands at 4 k-points): 18 s on 4 vCPUs (Intel Xeon).", "Our DFT code, r²SCAN DFPT Γ-point phonons, permittivity and Born charges with their ground state (12 atoms, 60 k-points, further k-points of its own for the field's response): 28 s on 16 vCPUs (AMD EPYC).", "pydefect, finite-size charge corrections, 48 runs: 2 to 3 s each on 4 vCPUs, summing to 2.0 min.", "Its runs, timed or not, include those on the perfect crystal, and the semilocal search for the defect's structures."]}}